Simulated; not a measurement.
{"film": "amorphous In–Zn oxide (In:Zn = 1:2)", "defect": "an oxygen vacancy", "method": "Plane-wave PAW DFT in VASP 6.6.1, with the potentials In_d, Ga_d_GW, Zn, O and H, at 450 eV, in a periodic amorphous cell of about 72 metal atoms, made self-consistent at the one k-point (¼, ¼, ¼). Each run begins with a rough one in PBEsol, which in a charged cell gives a BRMIX warning, as it starts from neutral atoms. Every run is a single point at a structure that r²SCAN relaxed in our DFT code, in a cell that a learned potential had quenched. A defect's structure is a minimum from a search about one site. It needn't be the lowest there, nor its charge the stable one. The cell has one defect for about 100 O, and a uniform background cancels any charge. Its O are matched to the perfect film's by the least movement, which also names any vacant site, and a distance from the defect is from the nearest of that site and its H. r²SCAN and LAK are meta-GGAs, and HSE06 is a screened hybrid. A quadrupole coupling, as NMR sees it, is C_Q = eQV_zz/h, where V_zz is the largest principal value in size of the electric field gradient at the nucleus, with the atoms at rest and no spin. η is that tensor's asymmetry, from 0 to 1, and near 1 the sign of C_Q means little. Q is 2.85783 for ²H, −25.58 for ¹⁷O, 772 for ¹¹⁵In, 107 for ⁷¹Ga and 122 for ⁶⁷Zn, in mb (Pyykkö, Mol. Phys. 116, 1328, 2018), the last good to 8%. The cores are frozen, so their polarisation is left out. The atoms described are any H, any hydroxyl's O, the nearest metal to any H on metal and, where electrons are trapped, the nearby metal or pair of metals whose spheres gain most s electrons in r²SCAN. Beside an H, those must also match the metals that hold the electrons in our DFT code. If that leaves no O or no metal, the most changed one is added, which is that within 4 Å whose 1s level the defect moves most, up or down. In, Ga and Zn count as bonded to O within 2.65, 2.35 and 2.5 Å, and to H within 2.45, 2.2 and 2.25, and H to O within 1.3.", "film's_making": "The film is modelled by 7 cubic, periodic and stoichiometric cells of 156 atoms, with no surface and no hydrogen of their own. A learned potential cooled each from a melt, at 10 K/ps from 1,900 to 700 K, at no pressure. 1 more of this film's cells was dropped for beginning to crystallise. r²SCAN relaxed the cells to zero pressure, though a cube keeps a shear stress of about 1 GPa, and aged them: it put a vacancy (neutral, and +2) or a proton at each O, or a hydride beside each metal atom, relaxed, undid that and relaxed again, and kept any form that was over 0.04 eV lower with no O–O or metal–metal bond. A wider search can still find lower ones. A sputtered or ALD film isn't made so, and its structure may differ.", "known_errors": "Against PySCF's r²SCAN with all electrons in 11 small molecules, the gradients at In, Ga and Zn were on average 10 to 12% too small with the usual potentials, and 2 to 4% with semicore ones, which free the next s and p shells. With either they were about 4% too small at O, and 3% too large at H. In four cells of amorphous InGaZnO₄, semicore potentials raised In's by 10%, Ga's by 9% and Zn's by 4%. No value here is corrected for that. In five defects' cells with the usual potentials, a cutoff of 600 eV or four k-points moved an element's in r²SCAN by under 1% on average. No larger cell was tried, and no second code has repeated a film.", "lab_check": "Against seven measured couplings of Zn, Ga and O in crystalline oxides and hydroxides, r²SCAN's median miss was 20%, which misses our bar of 15%, LAK's 20% and HSE06's 18%. r²SCAN's were 20 to 26% too small at three Ga, 43% at the one Zn, and up to 17% too large at three O. With semicore potentials, which we tried afterwards, its median miss was 18%. We found none at In or H, or in a film.", "series": "Quadrupole couplings: oxygen vacancies in amorphous In–Zn oxide (In:Zn = 1:2)", "cell": {"name": "cell 4, site 141", "atoms_with_no_defect": "In24 Zn48 O84", "side_Å": 12.48, "film's_density_g/cm³": 6.17}, "charge": "0", "metals_about_the_vacant_site_in_the_perfect_film": "InZn3", "atoms_within_4_Å_of_the_defect_or_described_below,_by_their_numbers_in_this_cell,_xyz_in_Å": "the vacant site: 0.00 0.00 0.00; Zn 45: -0.45 0.04 1.41; Zn 54: 1.38 0.90 -0.11; Zn 25: -1.12 1.29 -0.57; O 89: -1.84 -0.64 -1.46; O 112: 2.51 -0.75 0.09; O 76: -0.40 -2.66 0.48; In 4: -0.61 -2.31 -1.54; O 74: -2.61 0.99 0.81; In 18: 1.57 -2.02 1.44; O 143: 1.73 1.36 -1.97; O 123: 0.23 -1.19 2.85; O 104: -0.64 1.36 2.86; O 94: 1.27 -1.89 -2.37; O 103: 1.88 2.57 1.01; Zn 59: 1.20 -0.13 -3.16; Zn 33: 0.08 2.89 1.80; O 84: -2.02 2.06 -2.05; O 92: -1.19 3.33 0.36; Zn 62: -2.18 -2.68 1.28; In 14: -3.85 -0.37 -0.25; Zn 38: 3.14 -1.81 -1.56; Zn 49: -2.55 0.91 2.88; O 90: -2.64 -1.36 2.65", "about_this_form": ["In r²SCAN this form's highest filled level lies 0.3 to 0.7 eV under the conduction edge. "], "nuclei": [{"nucleus": "¹⁷O of atom 90", "is": "the most changed O within 4 Å", "neighbours_(and_how_many_O_each_metal_has)": "Zn at 1.93 Å (4 O), Zn at 1.96 Å (4 O), In at 2.16 Å (6 O), Zn at 2.28 Å (5 O)", "from_the_defect_Å": 3.98, "in_the_perfect_film": "Zn at 1.96 Å (4 O), Zn at 2.00 Å (4 O), Zn at 2.12 Å (5 O), In at 2.23 Å (6 O)", "moved_from_there_Å": 0.12, "in_the_perfect_film_in_r²SCAN": {"C_Q_MHz": 2.25, "η": 0.9}, "C_Q_MHz": {"r²SCAN": 1.94, "LAK": 1.79, "HSE06": 2.07}, "η": {"r²SCAN": 0.24, "LAK": 0.25, "HSE06": 0.28}}, {"nucleus": "⁶⁷Zn of atom 45", "is": "a metal with a share of the trapped electrons", "neighbours": "O at 1.97, 2.01 and 2.43 Å; nearest metal Zn at 2.43 Å", "from_the_defect_Å": 1.48, "in_the_perfect_film": "O at 1.93, 2.03, 2.07, 2.12 and 2.31 Å; nearest metal Zn at 2.54 Å", "moved_from_there_Å": 0.7, "s_electrons_gained_in_r²SCAN": 0.12, "in_the_perfect_film_in_r²SCAN": {"C_Q_MHz": -16.8, "η": 0.15}, "C_Q_MHz": {"r²SCAN": 30.7, "LAK": 31.3, "HSE06": 31.5}, "η": {"r²SCAN": 0.68, "LAK": 0.72, "HSE06": 0.73}}, {"nucleus": "⁶⁷Zn of atom 54", "is": "a metal with a share of the trapped electrons", "neighbours": "O at 1.95, 2.01 and 2.07 Å; nearest metal Zn at 2.53 Å", "from_the_defect_Å": 1.65, "in_the_perfect_film": "O at 1.95, 1.96, 1.98 and 1.98 Å; nearest metal Zn at 3.06 Å", "moved_from_there_Å": 0.35, "s_electrons_gained_in_r²SCAN": 0.06, "in_the_perfect_film_in_r²SCAN": {"C_Q_MHz": -10.1, "η": 0.59}, "C_Q_MHz": {"r²SCAN": 10.0, "LAK": 10.0, "HSE06": 10.2}, "η": {"r²SCAN": 0.53, "LAK": 0.66, "HSE06": 0.7}}], "other_atoms_within_4_Å": {"columns": "the atom (and its neighbours), its distance from the defect in Å, C_Q in MHz in the perfect film in r²SCAN, the same here in r²SCAN, LAK and HSE06, and η here in r²SCAN", "rows": ["Zn 25 (4 O, was 5 O) 1.80 -28.7 -23.2 -24.2 -24.8 0.18", "O 89 (In3Zn) 2.44 4.54 2.65 2.52 2.93 0.95", "O 112 (InZn3) 2.62 3.51 3.14 2.97 3.32 0.59", "O 76 (In2Zn2) 2.73 2.08 2.16 2.07 2.28 0.31", "In 4 (4 O, was 5 O) 2.84 187 -88 -88 -93 0.97", "O 74 (In2Zn3) 2.90 2.63 1.72 1.68 1.80 0.65", "In 18 (5 O) 2.93 -149 141 139 151 0.20", "O 143 (InZn3) 2.95 -1.68 1.25 1.16 1.29 0.10", "O 123 (In2Zn2) 3.09 -3.95 -3.97 -3.77 -4.16 0.16", "O 104 (InZn3) 3.23 2.82 2.61 2.49 2.69 0.57", "O 94 (InZn3) 3.29 -3.26 -3.33 -3.17 -3.54 0.79", "O 103 (InZn3) 3.34 -1.81 -2.14 -2.02 -2.29 0.48", "Zn 59 (4 O) 3.39 14.7 16.4 16.8 16.7 0.56", "Zn 33 (4 O) 3.41 -10.2 -11.2 -11.4 -11.6 0.93", "O 84 (InZn2) 3.54 2.93 3.14 2.87 3.36 0.21", "O 92 (In2Zn2) 3.56 2.35 3.01 2.88 3.25 0.56", "Zn 62 (4 O) 3.68 -14.1 14.5 14.9 14.8 0.48", "In 14 (5 O) 3.88 -212 161 159 168 0.66", "Zn 38 (4 O) 3.94 20.7 22.8 23.4 23.0 0.36", "Zn 49 (5 O, was 4 O) 3.96 -24.6 -21.1 -21.5 -21.8 0.26"]}, "run_times": ["r²SCAN ground state, with core levels and field gradients, in VASP, 2 runs (155 to 156 atoms): 494 to 675 s each on 16 vCPUs (AMD EPYC).", "LAK ground state, with core levels and field gradients, in VASP (155 atoms): 776 s on 16 vCPUs (AMD EPYC).", "HSE06 ground state, with core levels and field gradients, in VASP (155 atoms): 2,161 s on 16 vCPUs (Intel Xeon)."]}